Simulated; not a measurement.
{"formula": "K3Cr2Br9", "space_group": "P6_3/m", "property": "electric field gradients and quadrupole couplings", "method": {"name": "r²SCAN+U+rVV10 (U = 1 eV on Cr)", "program": "dft", "known_error": "In our tests on 74 crystals, none a known magnet or with a U, 83 quadrupole couplings lay typically 10% from the measured ones, but small ones can be far off, and in four salts with nearly degenerate d orbitals Fe's Mössbauer splittings were mostly 1.6 to 3 times too large."}, "notes": ["The gradients are for atoms at rest. Vzz is the tensor's principal value of largest size. A coupling is the size of eQVzz/h, for the isotope's tabulated quadrupole moment Q (Stone, IAEA, INDC(NDS)-0833, 2021). A site's number counts its element's sites in the structure's order.", "The gradients are those of the magnetic state, whose order, uneven filling of the orbitals or slight distortion can give a site a gradient or an asymmetry that the structure's symmetry forbids. Where it makes a site's atoms differ, the largest is given. An NQR line leaves out the hyperfine field of that order, which would split it.", "The remaining notes are on the crystal's structure and ground state.", "In our tests on five chlorides and bromides, the gap in r²SCAN with a U was up to 1.5 eV too narrow.", "r²SCAN+U+rVV10 can choose the wrong magnetic order, or give one to a crystal that really has none."], "caution": "The crystal's structure or ground state is in some doubt; see the notes after the results.", "structure": {"cell": {"a": 7.231, "c": 18.317}, "sites": [["K", "2a", 0, 0, 0.25], ["K", "4f", "1/3", "2/3", 0.0608], ["Cr", "4f", "1/3", "2/3", 0.6612], ["Br", "6h", 0.4748, 0.015, 0.25], ["Br", "12i", 0.1326, 0.3409, 0.5885]], "relaxed_in": "r²SCAN+U+rVV10 (U = 1 eV on Cr)", "starting_structure": "a guess, made by putting other elements into another crystal's structure, and relaxing or resizing it with learned potentials"}, "values": {"sites": {"K1": {"Vzz_1e21_V_per_m2": -0.109, "asymmetry": 0.14, "isotope": "39K", "quadrupole_coupling_size_MHz": 0.159, "highest_NQR_line_MHz": 0.08}, "K2": {"Vzz_1e21_V_per_m2": 0.78, "asymmetry": 0.03, "isotope": "39K", "quadrupole_coupling_size_MHz": 1.14, "highest_NQR_line_MHz": 0.57}, "Cr": {"Vzz_1e21_V_per_m2": -0.1, "asymmetry": 0.35, "isotope": "53Cr", "quadrupole_coupling_size_MHz": 0.363, "highest_NQR_line_MHz": 0.185}, "Br1": {"Vzz_1e21_V_per_m2": -21.5, "asymmetry": 0.32, "Vzz_axis": "at right angles to c", "isotope": "79Br", "quadrupole_coupling_size_MHz": 161, "highest_NQR_line_MHz": 81.7}, "Br2": {"Vzz_1e21_V_per_m2": 26.6, "asymmetry": 0.02, "Vzz_axis": "towards a neighbouring Cr", "isotope": "79Br", "quadrupole_coupling_size_MHz": 199, "highest_NQR_line_MHz": 99.4}}}, "ground_state": {"method": "r²SCAN+U+rVV10", "program": "dft", "energy_above_hull_meV_per_atom": 0, "magnetic_order": "antiferromagnetic"}, "notes_on_the_results": {"notes": ["By Löwdin's projections, Br1's p orbital along the axis of Vzz holds 1.94 electrons, and the two across it 1.76 each on average; Br2's p orbital along the axis of Vzz holds 1.66 electrons, and the two across it 1.93 each on average. These counts move charge from anions to cations, so they compare only between sites with like neighbours, and to about 0.03 electron. In our tests such counts followed large changes of a gradient, but not always those of about 10%.", "The remaining notes are on the crystal's structure and ground state.", "In its magnetic order, a distortion shifts atoms by up to 0.01 Å, which is averaged out in the structure that is given."]}, "run_times": {"this_property": ["r²SCAN+U+rVV10 single point with electric field gradients (56 atoms, 36 k-points, spin-polarised): 3.5 min on 16 vCPUs (Intel Xeon).", "r²SCAN+U+rVV10 single point (56 atoms, 36 k-points, spin-polarised): 4.8 min on 16 vCPUs (Intel Xeon).", "Together these used 2.2 vCPU-hours."]}}